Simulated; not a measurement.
{"formula": "TiO2", "space_group": "P4_2/mnm", "property": "point defect", "of": {"defect": "Si on O's site"}, "method": {"name": "DD-RSH-CAM supercell at one k-point, with the atoms relaxed from where r²SCAN left them after a search in PBEsol, and corrected for its size, with r²SCAN's changes of energy in a larger supercell of 192 atoms", "program": "Our DFT code for the hybrid's energies, with VASP 6.6.1 for the search and the defect's orbitals, our DFT code for the band gap and the permittivities, and pydefect 0.10.1 for the correction", "known_error": "This sort of defect wasn't checked systematically, but donors' levels deeper than 0.1 eV were 0.4 eV from measured ones on average, and anion vacancies' 0.2 eV; those tests had no larger supercell and no relaxation in the hybrid. This method failed a later check on impurities of many sorts, though it would have passed without the cases in Ge. It missed 6 of 24 measured levels, and we allowed at most a fifth. With each missed one put at a band edge, it was off by 19% of the gap on average, and a guess of mid-gap by 28%. That leaves out 82 more, which it hadn't settled or hadn't been run for. Of the 17 in hosts other than Ge it missed 3, and was off by 14%, against that guess's 25%. Those checks against measurement, and any on this hybrid's levels in the notes, took its energies from VASP, and weren't repeated with our DFT code's, which are used here."}, "notes": ["Charges from +4 to −2 were calculated, in a supercell of 78 atoms whose images lie 9.7 Å apart. There, at one mean-value k-point, away from Γ, VASP relaxed 24 defect structures with PBEsol, and then, with r²SCAN, the best at each charge that the defect held. A relaxation stops, often at its first step in the second functional, once it is predicted to gain under 4 meV more in the first or 8 meV in the second, and that gain is counted. One that runs out of steps may have up to 50 meV left. The size correction (after Kumagai and Oba) uses a static permittivity of over 200.", "The remaining notes are on the crystal's structure and ground state.", "A real form can lie above another if it is made at high pressure or temperature. DFT can also misrank two forms, as r²SCAN puts rutile above anatase, and hcp Co above bcc.", "The gap in r²SCAN is typically 20 to 30% too narrow, by our tests."], "caution": "Some of these results are doubtful; see the notes after them.", "structure": {"cell": {"a": 4.597, "c": 2.954}, "sites": [["Ti", "2a", 0, 0, 0], ["O", "4f", 0.3046, 0.3046, 0]], "relaxed_in": "r²SCAN", "starting_structure": "a measured one from the Crystallography Open Database"}, "values": {"host_band_gap_eV": 4.08, "stable_charges": null, "transition_levels": [{"charges": "+4/+3", "above_valence_band_eV": 3.46, "below_conduction_band_eV": 0.62}, {"charges": "+3/+2", "above_valence_band_eV": null, "below_conduction_band_eV": null}, {"charges": "+2/+1", "above_valence_band_eV": null, "below_conduction_band_eV": null}, {"charges": "+1/0", "above_valence_band_eV": null, "below_conduction_band_eV": null}], "capture_of_a_carrier": {"charge_before": 3, "captures": "hole", "zero_phonon_line_eV": 3.46, "relaxation_energy_eV": 1.05, "mean_phonon_energy_meV": 84, "huang_rhys_factor": null, "classical_barrier_to_nonradiative_capture_eV": null, "emission_peak_if_radiative_eV": 2.41, "emission_width_at_300_K_eV": 0.73}}, "ground_state": {"method": "r²SCAN", "program": "our DFT code", "energy_above_hull_meV_per_atom": 14, "magnetic_order": "none"}, "notes_on_the_results": {"notes": ["VASP then relaxed the perfect cell and two of the defect's structures in DD-RSH-CAM, on the same lattice. The perfect cell's atoms moved by up to 0.02 Å, which gained 0.12 eV, and the defect's structures were given the same moves beforehand. The valence-band top is the perfect cell's highest level, moved by r²SCAN's step from its k-point to the true top. The gap of 4.08 eV is DD-RSH-CAM's by our DFT code on r²SCAN's structure, plus the 0.03 eV by which relaxing widened it at the cell's k-point. DD-RSH-CAM's share of exact exchange falls from 100% at short range to 14% at long range, which is the inverse of the crystal's electronic permittivity, and is half way between at 0.3 Å. Where a band edge is made of d levels whose shell isn't full, DD-RSH-CAM's gap can be far too wide: by 1 to 3 eV in the monoxides from MnO to NiO (Liu et al., 2020, J. Phys.: Condens. Matter 32, 015502). In our tests it is 0.7 eV too wide in TiO₂, whose shell is empty, and in LiCoO₂, whose cobalt has no moment, it is 6.5 eV where HSE06 gives 4.2. Our DFT code then relaxed each of VASP's DD-RSH-CAM supercells further, with its own PAW files, starting from VASP's spins, and sought no other spin. The hybrid's structures, energies and forces, the potentials for its size corrections and the perfect cell's moves, gain and levels are all our DFT code's. VASP's runs give only the shapes and heights of the defect's orbitals, which decide whether a state counts, and the atoms' shares of the spin.", "With r²SCAN, VASP also relaxed the states that are stable or nearly so in a larger supercell, of 192 atoms whose images lie 13.0 Å apart, and corrected them likewise. That changed their energies by +0.19 eV at +4 and +0.14 eV at +3. DD-RSH-CAM wasn't run in that cell, and its energies at those charges are given the same changes.", "As the Fermi level rises through the gap, the defect's charge seems to go from +4 to +3, then +2, then +1, then 0. (+4/+3) lies 3.46 eV above the valence-band top and 0.62 eV below the conduction-band bottom. (+3/+2) isn't settled: at a charge of +2, a further electron may well be held like the one before it, but this method can't show by how much. (+2/+1) isn't settled: at a charge of +2, a further electron may well be held like the one before it, but this method can't show by how much. (+1/0) isn't settled: at a charge of +1, a further electron may well be held like the one before it, but this method can't show by how much. It isn't known whether the defect can turn negative.", "Counting from the valence-band top, the study from r²SCAN's energies, in HSE06's gap of 3.4 eV, has (+4/+3) at 3.23 eV; (+3/+2) not settled; (+2/+1) not settled; (+1/0) not settled. That puts (+4/+3) 0.16 eV below HSE06's conduction-band bottom. That study's energy at a charge of +3 isn't plain r²SCAN's, whose self-interaction tends to spread a carrier. The trapped electron's energy is taken from its orbital, as calculated in the same structure without that carrier. Not all of that study's levels are settled. That study's figures are by VASP.", "At a charge of +3, with one unpaired electron and 88% of the atoms' spin on one Ti, it has 3 O at 1.67 Å, where O had 3 Ti at 1.94 to 1.99 Å (of which 3 Ti are now 2.64 to 3.16 Å away), and lies 1.6 Å off the site. At a charge of +4, it has 3 O at 1.67 Å, where O had 3 Ti at 1.94 to 1.99 Å (of which 3 Ti are now 2.64 to 3.16 Å away), and lies 1.6 Å off the site.", "At a charge of +3 the defect can capture a hole from the valence-band top, which frees 3.46 eV. The atoms then move, and give 1.05 eV to phonons, so the emission peaks at 2.41 eV. Of that relaxation, 0.30 eV is the correction for the cell's size, mostly for the ions' polarisation beyond it. The motion and its forces are only those within the cell. By the forces that set off that motion, the phonons' mean energy is 84 meV. That makes the band 0.70 eV wide at half its height in the cold, and 0.73 eV at 300 K. The classical barrier to capture and the Huang–Rhys factor are too sensitive to the small forces that were left on the initial structure to be given. Any error in DD-RSH-CAM's gap passes into these energies. Stiff modes rule the phonons' mean energy, so a Huang–Rhys factor made from it would be a lower bound. This hybrid's light wasn't checked against measurement.", "No charge more positive than +4 was calculated, though it may reach one, so a level may be missing. Only the nearest neighbours are listed, so longer bonds may be left out.", "This defect has no settled list of stable charges in HSE06 or DD-RSH-CAM, so the functionals aren't compared on those, or on whether it has donor or acceptor levels. The one level that can be compared is (+4/+3): r²SCAN, HSE06 and DD-RSH-CAM put it 96%, 93% and 85% of the way up their gaps, and differ by 11% of the gap. Levels that aren't settled in r²SCAN, HSE06 or DD-RSH-CAM are left out of this comparison, and the functionals may differ more on those. These results aren't independent: each hybrid starts from r²SCAN's structures and spins and tries no other charge, and r²SCAN takes HSE06's band edges.", "The remaining notes are on the crystal's structure and ground state.", "The crystal lies 14 meV per atom above another structure of this formula, a measured one (COD 7206075) in space group I4_1/amd."]}, "run_times": {"this_property": ["Our DFT code, r²SCAN DFPT permittivity and Born charges with their ground state (6 atoms, 216 k-points, further k-points of its own for the field's response): 11 s on 4 vCPUs (AMD EPYC).", "Our DFT code, RPA@r²SCAN dielectric matrix at one q-point with its ground state (6 atoms, 8 k-points, 560 empty bands, 150 eV screening cutoff): 6 s on 4 vCPUs (AMD EPYC).", "Our DFT code, DD-RSH-CAM single point (6 atoms, 200 k-points): 11 s on 16 vCPUs (AMD EPYC).", "Our DFT code, DD-RSH-CAM's screened stand-in single point with band energies (6 atoms, 200 k-points, bands at 3 k-points): 23 s on 16 vCPUs (AMD EPYC).", "Our DFT code, r²SCAN single point (6 atoms, 144 k-points): 5 s on 4 vCPUs (AMD EPYC).", "Our DFT code, HSE06 single point with band energies (6 atoms, 200 k-points, bands at 3 k-points): 17 s on 16 vCPUs (AMD EPYC).", "Our DFT code, r²SCAN single point with band energies (6 atoms, 490 k-points, bands at 4 k-points): 9 s on 4 vCPUs (Intel Xeon).", "Our DFT code, r²SCAN DFPT Γ-point phonons, permittivity and Born charges with their ground state (6 atoms, 216 k-points, further k-points of its own for the field's response): 23 s on 4 vCPUs (AMD EPYC).", "Our DFT code, r²SCAN DFPT Γ-point phonons with their ground state (6 atoms, 882 k-points): 14 s on 16 vCPUs (AMD EPYC).", "pydefect, finite-size charge corrections, 32 runs: 2 to 6 s each on 4 vCPUs (AMD EPYC), summing to 86 s.", "pydefect, finite-size charge corrections, 3 runs: 3 to 5 s each on 16 vCPUs (AMD EPYC), summing to 12 s.", "Our DFT code, DD-RSH-CAM single point of a supercell (78 atoms, 1 k-point): 6.4 min on 4 vCPUs (Intel Xeon).", "Our DFT code, DD-RSH-CAM single point of a supercell (78 atoms, 1 k-point): 71 s on 16 vCPUs (Intel Xeon).", "Our DFT code, DD-RSH-CAM further relaxation of a supercell's atoms, 3 runs (78 atoms, 1 k-point): from 24 min (4 steps) to 4.2 h (spin-polarised, 6 steps) on 4 vCPUs (Intel Xeon), summing to 5.1 h.", "Its runs, timed or not, include those on the perfect crystal, and the semilocal search for the defect's structures."]}}